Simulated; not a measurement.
{"property": "capture of carriers at a defect's level", "host": "silicon", "formula": "Si", "space_group": "Fd-3m", "defect": "Ge on a site of Si next to Pt on a site of Si", "symbol": "Ge_Si–Pt_Si", "level": "(+1/0)", "series": ["Capture at the levels of Ge_Si–Pt_Si in silicon", "Capture at the (+1/0) level of Ge_Si in silicon, alone and with a neighbouring defect", "Capture at the (+1/0) level of Pt_Si in silicon, alone and with a neighbouring defect"], "method": "Every value is calculated by DFT, and not measured, in our plane-wave PAW DFT code. Each is under its method's name: the screened hybrid HSE06; DD-r²SCAN, which is r²SCAN with a share of 1/ε∞ = 0.089 of unscreened exact exchange; the middle-range hybrid HISS; or plain r²SCAN, whose gap is too narrow. The cell has 216 sites, on r²SCAN's lattice, with a shifted 2×2×2 k-mesh and smooth cutoffs centred on 330 eV (HSE06 and HISS) and 570 eV (DD-r²SCAN and r²SCAN). Each charge's start came from a search of many sites, shapes and spins in r²SCAN and HSE06, on an earlier build. HSE06 relaxed those starts. To find two states that a downhill path joins, one charge's structure is then given the other charge and relaxed. Each method relaxed both states at those spins, and followed each along the line through the minima, with closed shells kept unpolarised. Lower electronic states were searched for at both minima's structures, and not at the other points. The points take a looser SCF tolerance than the default, which moved a test's energy by under 0.2 meV. Where the carrier leaves its orbital on the defect, the difference of the two curves is extended as a straight line. Levels have Kumagai and Oba's correction (Phys. Rev. B 89, 195205), and count from that method's own band edges. Cross-sections follow Alkauskas, Yan and Van de Walle (Phys. Rev. B 90, 075202), on each method's anharmonic curves. All take HSE06's electron–phonon coupling with the bands within 26 meV of the edge, uncorrected for the cell's charge, and a point charge's Sommerfeld factor at HSE06's harmonic mean mass. That analysis is by our own code. There is no spin–orbit coupling, dispersion term, vibrational entropy or narrowing of the gap by vibrations.", "lab_check": {"result": "This kind missed most of the marks that were set before it was compared with measurements. Only its levels passed. The figures are HSE06's, mostly for Si, Ge and GaN, and no gate oxide or silicon nitride was checked.", "levels": "Passed in HSE06 and DD-r²SCAN, and missed in the other two. 55 of 57 were found, and missed by 0.13 eV on average (10% of the gap), and by up to 0.67. DD-r²SCAN's missed by 0.13, HISS's by 0.18 and r²SCAN's by 0.28. Differences within a host missed by 0.14 eV, which is 90% of their mean size, though those over 0.2 eV had the right sign in 93% of pairs. The only three in oxides (Ga₂O₃ and ZnO) were all about 0.4 eV too shallow (34 to 71% of their depth). HSE06's gaps of GaN and AlN are 8% too narrow, and the other hybrids' 5 to 16% too wide. Oxides' gaps may be further off.", "relaxation_energies": "Missed. 20 were too large by 0.17 eV on average (53% of the measured mean), as an offset and not a factor, and the other hybrids' were larger still. In GaN about 0.07 eV of that comes from how the measured ones are defined. Changes within a host were good to 28%, and those over 0.1 eV had the right sign in 96% of pairs. Ten phonon energies were 37% too low, largely as they leave out the ions beyond the cell.", "light": "Missed. All 16 energies were too low, by 0.45 eV on average (17%; DD-r²SCAN's missed by 12% and HISS's by 11%) and by up to 1.3 in ZnO, though changes over 0.2 eV within a host all had the right sign. Ten widths in GaN were within 11% on average, but their order was unreliable.", "cross_sections": "Missed badly. 30 of 44 got a value. The 16 that release under three times their relaxation energy were off by a median factor of 10, and by up to 10⁵. The other 14 were off by a median factor of about 6,000, and by up to 10¹⁰ or more, nearly all too low, as were all 7 at attractive centres.", "barriers": "Missed. The cross-sections' own had a value for only 11, which missed by 0.02 eV on average, or as much as their size. Of the 16 classical barriers on the curves, 8 were under 0.1 eV, and the rest were 0.12 to 2.3 eV. So a high barrier or a small cross-section here doesn't show that the real capture is slow."}, "known_error": "A random sample, of 69 levels of 25 defects, was repeated in HSE06 in a cell about twice as large, at one k-point. In gaps over 2 eV the levels moved by 0.3% of the gap on average, the relaxation energies by 1.5% of their mean and the barriers by 5% of theirs. In narrower gaps those were 1.3%, 7% and 27%, the last mostly in a few cases. Cross-sections typically moved under twofold, but at worst by over 10⁵ (in Ge). By the later, fuller set of those repeats, about one in nine distances between the minima, and one in seven Huang–Rhys factors, moved by 10% or more. Searching 26 crossings in all coordinates changed their barriers by about 20% of their mean, and lowered 5 by over 0.1 eV. In a small cell, VASP's HSE06 repeated 172 sums of the two relaxation energies to 0.3% of their mean in the wider gaps, and to 0.5% in the narrower. In one more it ended in another electronic state, and was 55% higher. A barrier that rests on an extended curve is rough. Searching 61 defects again, with three times the random moves, found a lower state at 7 of their 183 stable charges (4%).", "definitions": "Q is the mass-weighted distance along the straight line from the higher charge's minimum (x = 0) to the lower's (x = 1). A charge's relaxation energy is its energy at the other's structure above its own minimum. Its phonon energy is from the cell's curvature along Q about that minimum, and its Huang–Rhys factor counts the phonons in its relaxation. A barrier on the curves is the least classical energy at which the two states meet, with the carrier at its band's edge. Tunnelling or a crossing off the line can make a real activation energy far lower, and a repulsive centre's field adds to it. Marcus's is (released − λ)²/4λ, for the mean relaxation energy λ, where the two are within twofold. A capture is inverted if it releases more than the final charge's relaxation energy. Light's energies are vertical ones, between the level and that band's edge. They're given where they lie in the gap and both charges keep the carrier on the defect, and don't show that it glows. A width is at half height, for a Gaussian. It takes one vibration along the line for all those in the cell, and so is narrower than they would give wherever soft and stiff ones both take part. A cross-section is for direct capture by many phonons alone, into one final structure, and is the coefficient over √(3kT/m), with the density-of-states mass. It leaves out capture through excited or hydrogen-like states, other vibrations, Auger capture and light, so a real one can be far larger. The carrier is taken to be in its band, though many oxides trap holes by themselves. A host's atom between the sites, with an empty site beside it, has sometimes just swung aside by about 1 Å, with its bonds whole. A small v is a vacancy.", "notes_with_values_in_HSE06_unless_they_name_another_method": ["Some of these results are doubtful; see the notes after them."], "band_gap_eV": {"HSE06": 1.14, "DD-r²SCAN": 1.15, "HISS": 1.42, "r²SCAN": 0.77}, "level_above_valence_band_eV": {"HSE06": 0.37, "DD-r²SCAN": 0.4, "HISS": 0.5, "r²SCAN": 0.25}, "distance_between_the_minima_u½Å": {"HSE06": 3.22, "DD-r²SCAN": 3.01, "HISS": 3.08, "r²SCAN": 2.91}, "longest_move_of_an_atom_Å": {"HSE06": 0.21, "DD-r²SCAN": 0.19, "HISS": 0.2, "r²SCAN": 0.19}, "states": [{"charge": 1, "net_spin_μB": 1, "structure_in_HSE06": "One Ge lies on a 4-fold site of Si, with 3 Si at 2.38 to 2.39 Å and 1 Pt at 2.45 Å. One Pt lies on a 4-fold site of Si, with 3 Si at 2.35 Å and 1 Ge at 2.45 Å. Those two atoms are 2.45 Å apart.", "relaxation_energy_eV": {"HSE06": 0.15, "DD-r²SCAN": 0.15, "HISS": 0.18, "r²SCAN": 0.12}, "phonon_energy_meV": {"HSE06": 10, "DD-r²SCAN": 10, "HISS": 11, "r²SCAN": 10}, "Huang_Rhys_factor": {"HSE06": 15.0, "DD-r²SCAN": 14.0, "HISS": 17.0, "r²SCAN": 12.0}}, {"charge": 0, "net_spin_μB": 0, "structure_in_HSE06": "One Ge lies on a 4-fold site of Si, with 3 Si at 2.36 to 2.46 Å and 1 Pt at 2.41 Å. One Pt lies on a 4-fold site of Si, with 3 Si at 2.33 to 2.34 Å and 1 Ge at 2.41 Å. Those two atoms are 2.41 Å apart.", "relaxation_energy_eV": {"HSE06": 0.18, "DD-r²SCAN": 0.17, "HISS": 0.19, "r²SCAN": 0.14}, "phonon_energy_meV": {"HSE06": 16, "DD-r²SCAN": 16, "HISS": 16, "r²SCAN": 16}, "Huang_Rhys_factor": {"HSE06": 12.0, "DD-r²SCAN": 11.0, "HISS": 12.0, "r²SCAN": 8.7}}], "electron_capture": {"reaction": "Ge_Si–Pt_Si(+1) + e⁻ → Ge_Si–Pt_Si(0)", "centre": "attractive", "energy_released_eV": {"HSE06": 0.77, "DD-r²SCAN": 0.75, "HISS": 0.92, "r²SCAN": 0.52}, "barrier_on_the_curves_eV": {"HSE06": "not found, as the level stops moving", "DD-r²SCAN": "not found, as the level stops moving", "HISS": "not found, as the level stops moving", "r²SCAN": "not found, as the level stops moving"}, "Marcus's_barrier_eV": {"HSE06": 0.54, "DD-r²SCAN": 0.54, "HISS": 0.73, "r²SCAN": 0.3}, "emitted_light_eV": {"HSE06": 0.58, "DD-r²SCAN": 0.58, "HISS": 0.73, "r²SCAN": 0.38}, "absorbed_light_that_frees_the_carrier_eV": {"HSE06": 0.92, "DD-r²SCAN": 0.9, "HISS": 1.1, "r²SCAN": 0.64}, "no_cross_section": "The curves give none."}, "hole_capture": {"reaction": "Ge_Si–Pt_Si(0) + h⁺ → Ge_Si–Pt_Si(+1)", "centre": "neutral", "energy_released_eV": {"HSE06": 0.37, "DD-r²SCAN": 0.4, "HISS": 0.5, "r²SCAN": 0.25}, "barrier_rests_on_an_extended_curve_in": "HSE06, DD-r²SCAN, HISS and r²SCAN", "barrier_on_the_curves_eV": {"HSE06": 0.1, "DD-r²SCAN": 0.14, "HISS": 0.21, "r²SCAN": 0.05}, "Marcus's_barrier_eV": {"HSE06": 0.06, "DD-r²SCAN": 0.09, "HISS": 0.13, "r²SCAN": 0.03}, "emitted_light_eV": {"HSE06": 0.22, "DD-r²SCAN": 0.25, "HISS": 0.32, "r²SCAN": 0.13}, "its_width_at_0_K_eV": {"HSE06": 0.1, "DD-r²SCAN": 0.1, "HISS": 0.12, "r²SCAN": 0.09}, "absorbed_light_that_frees_the_carrier_eV": {"HSE06": 0.55, "DD-r²SCAN": 0.57, "HISS": 0.69, "r²SCAN": 0.39}, "direct_multiphonon_cross_section_at_300_K_cm²": {"HSE06": 1e-15, "DD-r²SCAN": 3.9e-16, "HISS": 7.4e-17, "r²SCAN": 3.6e-15}, "its_range_among_the_hybrids_in_decades": 1.1, "in_HSE06": {"coupling_eV_per_u½Å": 0.03, "coupling_taken_at": "Ge_Si–Pt_Si(0)", "Sommerfeld_factor_at_300_K": 1.0, "coefficient_at_300_K_cm³_per_s": 1.6e-08, "cross_section_cm²": {"150 K": 1.9e-16, "450 K": 2.1e-15}, "its_activation_energy_near_300_K_eV": 0.05}}, "agreement_between_methods": {"the_level_lies": {"in the gap's lower half": "HSE06, DD-r²SCAN, HISS and r²SCAN"}, "the_electron's_capture_is": {"inverted": "HSE06, DD-r²SCAN, HISS and r²SCAN"}, "the_hole's_capture_is": {"inverted": "HSE06, DD-r²SCAN, HISS and r²SCAN"}, "range_of_λ_among_the_hybrids_as_percent_of_its_mean": 15}, "atoms_in_HSE06": {"orbital_that_takes_the_carrier": "By Löwdin's projections at x = 0.5 and one k-point, which can make like atoms differ, it has 24% on Ge1 (mostly p), 13% on Pt1 (mostly d), 12% on Si1 (mostly p) and 6% on Si2 (mostly p), and 9% on the half of the atoms that is furthest from the defect.", "bonds_and_near_distances_that_change_most_Å_from_+1_to_0": ["Si6–Ge1 2.390 → 2.457", "Si9–Si3 2.347 → 2.397", "Ge1–Pt1 2.446 → 2.410", "Si8–Si2 2.384 → 2.416", "Si7–Si1 2.384 → 2.416", "Si5–Ge1 2.389 → 2.359"], "columns": "atom | place at x = 0, in Å from the defect's middle | move to x = 1, in Å | moments at x = 0 and 1, in μB", "nearest_atoms": ["Ge1 | -0.70 -0.71 0.71 | 0.11 -0.14 -0.12 | 0.20 0.00", "Pt1 | 0.70 0.71 -0.71 | -0.03 0.05 0.03 | 0.20 0.00", "Si1 | -0.53 2.13 -2.13 | 0.05 0.10 0.05 | 0.05 0.00", "Si2 | 2.11 2.12 0.53 | -0.04 0.11 -0.06 | 0.04 0.00", "Si3 | 2.11 -0.53 -2.12 | -0.11 -0.10 0.11 | 0.04 0.00", "Si4 | 0.77 -2.04 2.04 | 0.00 -0.06 0.02 | 0.03 0.00", "Si5 | -2.03 -2.03 -0.77 | -0.02 -0.07 0.00 | 0.03 0.00", "Si6 | -2.03 0.77 2.03 | 0.10 -0.04 -0.11 | 0.03 0.00", "Si7 | -1.94 0.73 -3.44 | 0.06 0.04 0.06 | 0.00 0.00", "Si8 | 3.44 0.73 1.94 | -0.06 0.04 -0.06 | 0.00 0.00", "Si9 | 3.49 0.78 -3.49 | -0.10 -0.04 0.10 | 0.03 0.00"]}, "curves_in_HSE06": {"columns": "x | Q in u½Å | the cell's energy in eV above its own minimum, of Ge_Si–Pt_Si(+1) | of Ge_Si–Pt_Si(0). Brackets mark a point that the curve leaves out, as one charge's electrons are changing their state there or before it, and a dash one that wasn't obtained.", "points": ["-2.82 | -9.07 | 2.596 | –", "-2.15 | -6.91 | 1.403 | –", "-1.50 | -4.83 | 0.609 | (0.677)", "-1.21 | -3.90 | 0.365 | (0.463)", "0.00 | 0.00 | 0.000 | (0.184)", "0.25 | 0.80 | 0.006 | 0.139", "0.50 | 1.61 | 0.027 | 0.070", "0.75 | 2.41 | 0.073 | 0.019", "1.00 | 3.22 | 0.151 | 0.000", "1.70 | 5.47 | (0.541) | 0.155", "2.37 | 7.63 | (1.111) | 0.600", "3.10 | 9.96 | – | 1.389", "3.89 | 12.52 | – | 2.581"]}, "host_crystal": {"primitive_cell_Å": ["0.0000 2.7221 -2.7221", "-2.7221 -2.7221 0.0000", "0.0000 2.7221 2.7221"], "supercell_matrix": [[-3, -6, -3], [-3, 0, 3], [-3, 0, -3]], "nearest_image_Å": 16.3, "means_over_directions_in_HSE06": {"optical_permittivity": 11.22, "static_permittivity": 11.2}, "masses_of_one_band_and_valley_in_HSE06": {"electron": {"density_of_states": 0.32, "harmonic_mean": 0.26}, "hole": {"density_of_states": 0.57, "harmonic_mean": 0.22}}}, "notes_on_the_results": {"notes_with_values_in_HSE06_unless_they_name_another_method": ["In the search for starts Ge_Si–Pt_Si(0) had another spin within 0.1 eV, so its spin is undecided.", "In the search for starts this pair at +1 and 0 lay above its separated parts at every Fermi level, so there it isn't bound, and would last only while they can't move.", "In HSE06, DD-r²SCAN, HISS and r²SCAN the level stops moving along the line before it reaches the conduction band. An excited state, which an extended curve may follow, or other motions could still take it there, so this doesn't show that electrons are captured slowly.", "In HSE06, DD-r²SCAN, HISS and r²SCAN the curves leave out one or more points at or between the minima, from where the energy or slope breaks from their trend, so barriers beyond that are less sure."]}, "run_times": ["HSE06 relaxation and search for lower electronic states in our DFT code, 3 runs (216 atoms): 54 to 81 s each on one H100.", "HSE06 in our DFT code: both charges' relaxations, the points of both curves, and the searches for lower electronic states (216 atoms): 337 s on one H100.", "HSE06 relaxation of the perfect supercell, and band edges in the primitive cell, in our DFT code (216 atoms): 14 s on one H100.", "HSE06 electron–phonon couplings with the band edges in our DFT code (216 atoms): 252 s on one H100.", "DD-r²SCAN in our DFT code: both charges' relaxations, the points of both curves, and the searches for lower electronic states (216 atoms): 1,115 s on one H100.", "DD-r²SCAN relaxation of the perfect supercell, and band edges in the primitive cell, in our DFT code (216 atoms): 26 s on one H200.", "HISS in our DFT code: both charges' relaxations, the points of both curves, and the searches for lower electronic states (216 atoms): 474 s on one H100.", "HISS relaxation of the perfect supercell, and band edges in the primitive cell, in our DFT code (216 atoms): 37 s on one H200.", "r²SCAN in our DFT code: both charges' relaxations, the points of both curves, and the searches for lower electronic states (216 atoms): 5,733 s on 32 vCPUs (AMD EPYC 9755).", "r²SCAN relaxation of the perfect supercell, and band edges in the primitive cell, in our DFT code (216 atoms): 57 s on 32 vCPUs (AMD EPYC)."]}